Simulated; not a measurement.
{"formula": "KTi3Si2O(PO4)6", "space_group": "P-31c", "property": "electric field gradients and quadrupole couplings", "method": {"name": "r²SCAN+U (U = 1.4 eV on Ti)", "program": "dft", "known_error": "In our tests on 74 crystals, none a known magnet or with a U, 83 quadrupole couplings lay typically 10% from the measured ones, but small ones can be far off, and in four salts with nearly degenerate d orbitals Fe's Mössbauer splittings were mostly 1.6 to 3 times too large."}, "notes": ["The gradients are for atoms at rest. Vzz is the tensor's principal value of largest size. A coupling is the size of eQVzz/h, for the isotope's tabulated quadrupole moment Q (Stone, IAEA, INDC(NDS)-0833, 2021). A site's number counts its element's sites in the structure's order.", "The gradients are those of the magnetic state, whose order, uneven filling of the orbitals or slight distortion can give a site a gradient or an asymmetry that the structure's symmetry forbids. Where it makes a site's atoms differ, the largest is given. An NQR line leaves out the hyperfine field of that order, which would split it.", "The remaining notes are on the crystal's structure and ground state.", "r²SCAN+U can choose the wrong magnetic order, or give one to a crystal that really has none.", "A U can give moments to a compound with one d electron that really has none, as it does the metal SrVO₃, and VO₂, whose ions really pair."], "caution": "The crystal's structure or ground state is in some doubt; see the notes after the results.", "structure": {"cell": {"a": 8.336, "c": 17.09}, "sites": [["K", "2c", "1/3", "2/3", 0.25], ["Ti", "2d", "2/3", "1/3", 0.25], ["Ti", "4f", "1/3", "2/3", 0.0248], ["Si", "4e", 0, 0, 0.0927], ["P", "12i", 0.0506, 0.3817, 0.6095], ["O", "2b", 0, 0, 0], ["O", "12i", 0.0212, 0.1909, 0.1262], ["O", "12i", 0.12, 0.5181, 0.0948], ["O", "12i", 0.1396, 0.4787, 0.6857], ["O", "12i", 0.1848, 0.4423, 0.5413]], "relaxed_in": "r²SCAN+U (U = 1.4 eV on Ti)", "starting_structure": "a measured one from the Crystallography Open Database"}, "values": {"sites": {"K": {"Vzz_1e21_V_per_m2": -2.13, "asymmetry": 0.0, "isotope": "39K", "quadrupole_coupling_size_MHz": 3.1, "highest_NQR_line_MHz": 1.55}, "Ti1": {"Vzz_1e21_V_per_m2": -1.23, "asymmetry": 0.0, "Vzz_axis": "along c", "isotope": "49Ti", "quadrupole_coupling_size_MHz": 7.36, "highest_NQR_line_MHz": 1.58}, "Ti2": {"Vzz_1e21_V_per_m2": -5.3, "asymmetry": 0.0, "Vzz_axis": "along c", "isotope": "49Ti", "quadrupole_coupling_size_MHz": 31.7, "highest_NQR_line_MHz": 6.78}, "Si": {"Vzz_1e21_V_per_m2": 0.05, "asymmetry": 0.0}, "P": {"Vzz_1e21_V_per_m2": 4.03, "asymmetry": 0.19}, "O1": {"Vzz_1e21_V_per_m2": 10.0, "asymmetry": 0.0, "isotope": "17O", "quadrupole_coupling_size_MHz": 6.19, "highest_NQR_line_MHz": 1.86}, "O2": {"Vzz_1e21_V_per_m2": 11.9, "asymmetry": 0.24, "isotope": "17O", "quadrupole_coupling_size_MHz": 7.39, "highest_NQR_line_MHz": 2.19}, "O3": {"Vzz_1e21_V_per_m2": 9.31, "asymmetry": 0.12, "isotope": "17O", "quadrupole_coupling_size_MHz": 5.76, "highest_NQR_line_MHz": 1.72}, "O4": {"Vzz_1e21_V_per_m2": 9.69, "asymmetry": 0.12, "isotope": "17O", "quadrupole_coupling_size_MHz": 6.0, "highest_NQR_line_MHz": 1.79}, "O5": {"Vzz_1e21_V_per_m2": 9.26, "asymmetry": 0.17, "isotope": "17O", "quadrupole_coupling_size_MHz": 5.73, "highest_NQR_line_MHz": 1.71}}}, "ground_state": {"method": "r²SCAN+U", "program": "dft", "energy_above_hull_meV_per_atom": 7, "magnetic_order": "ferromagnetic", "kind_of_order_is_decided_in_this_method": false}, "notes_on_the_results": {"notes": ["At K, Si, P, O1, O2, O3, O4 and O5, a coarser mesh of k-points may change the gradient by up to a quarter, or by 0.04 × 10²¹ V/m² where it is small.", "The remaining notes are on the crystal's structure and ground state.", "The magnetic order is undecided, since the lowest states are too close to rank with confidence.", "The Ti ions lie on a symmetry axis and, by a rough count from the net moment, may have their d level partly filled. Uniform strains that split it led to no clearly lower state, but no run started from a Jahn–Teller distortion that alternates from ion to ion. So r²SCAN+U could have missed a gap that needs such a distortion, or an order of the orbitals or charges.", "The electrons with a U may settle in several states, and this is the lowest that a search found in this cell.", "The ground state's Fermi level lies less than 0.1 eV above a gap of about 3.1 eV, with 2 electrons between them for every 74 atoms, and less than 0.1 eV below a gap of about 0.6 eV, with 2 holes between them for every 74 atoms. A functional without exact exchange, or a high symmetry, can spread out a carrier that the real crystal traps.", "The crystal comes out as a metal with its U, which suits insulators: a U favours moments, and an order of charges or orbitals that would open a gap can be missed."]}, "run_times": {"this_property": ["r²SCAN+U single point with electric field gradients, 2 runs (74 atoms, spin-polarised): 2.1 min (75 k-points) and 2.7 min (108 k-points) on 16 vCPUs (AMD EPYC)."]}}